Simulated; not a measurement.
{"formula": "BaNi2Ga2", "space_group": "Fddd", "property": "optical response and colour of a metal", "method": {"name": "r²SCAN", "program": "dft", "known_error": "In our tests on 21 metals, its reflectance near 633 nm missed the measured one by 4 percentage points in the median, but by 19 to 28 in copper, TiN and AuAl₂, and in an earlier test by 38 in VN."}, "notes": ["The spectrum is that of independent particles, without local fields or spin–orbit coupling. The free electrons' damping isn't calculated, but taken as 0.1 eV. The transitions between bands are smeared by 0.1 eV, and their lifetimes, which would smooth peaks and dips, are left out.", "A reflectance is a flat surface's at normal incidence, and the colour is that of its mirror reflection in daylight. They and ε are means over polarisations. The film is free-standing and has that mean ε, and the sunlight is AM1.5G. The sphere is far smaller than the wavelength, and a value for a range is a mean over photon energy.", "The lowest plasmon is taken as the first energy at which ε₁ rises through zero with an ε₂ under 2, or under 5 if that zero is sharp. The strongest peak of energy loss can lie far higher. Over 8 eV ε₁ often grazes zero, so the plasmon can be many eV wide, and another zero could have counted. Its energy hasn't been tested against measurement."], "values": {"unscreened_plasma_energy_of_free_electrons_eV": 3.43, "least_unscreened_plasma_energy_over_polarisations_eV": 3.37, "polarisation_of_plasmon_and_onset": "none, as they are those of the mean ε", "lowest_plasmon_eV": 11.44, "interband_onset_eV": null, "reflectance_percent": {"450 nm": 42, "550 nm": 45, "633 nm": 53, "650 nm": 56}, "permittivity_at_633_nm": {"ε1": -4.5, "ε2": 9.0}, "interband_ε2": {"0.5 eV": 83, "0.75 eV": 47, "1 eV": 24, "1.25 eV": 21, "1.5 eV": 18, "2 eV": 8.7, "3 eV": 7.5, "5 eV": 5.6}, "plasmonic_quality_−ε1/ε2_at_633_nm": 0.5, "colour_CIELAB": {"L*": 73, "a*": 2, "b*": 4, "C*": 4}, "sunlight_absorbed_by_an_opaque_piece_percent": 42, "daylight_through_a_10_nm_film_percent": 42, "width_of_hyperbolic_range_eV": 0.0, "absorption_of_a_small_sphere_in_water_um2_per_um3": {"400 to 700 nm": 27, "700 to 1350 nm": 6.9}, "mean_interband_ε2_from_800_to_2500_nm": 34}, "structure": {"origin_choice": 2, "cell": {"a": 6.278, "b": 10.82, "c": 11.917}, "sites": [["Ba", "8a", 0.125, 0.125, 0.125], ["Ni", "16g", 0.125, 0.125, 0.5083], ["Ga", "16f", 0.125, 0.448, 0.125]], "relaxed_in": "r²SCAN", "starting_structure": "a calculated one from the Alexandria database"}, "ground_state": {"method": "r²SCAN", "program": "dft", "energy_above_hull_meV_per_atom": 52, "magnetic_order": "none"}, "notes_on_the_results": {"notes": ["The free electrons' plasma energy is 3.43 eV (3.5 along a, 3.4 along b and 3.4 along c). The mean ε₁ first rises through zero at 3.14 eV, but with an ε₂ of 7.2 that is too damped to count as a plasmon. The lowest zero that is sharp, or has little loss, is the plasmon at 11.44 eV.", "The mean ε₂ of the transitions between bands is already over 1 at 0.3 eV, the lowest energy that is looked at, so no onset is given. A clear window, in which it stays under 1 just above the plasmon, is looked for only where the plasmon lies under 5 eV.", "At 633 nm, by axis, ε is −3.6 + 7.5i along a, −2.8 + 7.6i along b and −7.0 + 12i along c. Depending on the polarisation, it reflects 50% along a, 47% along b and 60% along c, a contrast of 13 points.", "The absorption of a small sphere of it in water has no strong, clear peak between 0.5 and 5 eV, but rises to 78 μm² per μm³ by 5 eV. The sphere's plasmon needs ε₁ near −3.5 and a small ε₂.", "From 2.06 eV to 4.39 eV, ε₁ is negative for one polarisation and positive for another, and that is the widest of several such stretches. But to count as hyperbolic it has to be larger in size than ε₂ in both, and no such range is 0.05 eV wide. Within that stretch it comes nearest at 3.88 eV, where ε is 2.1 + 8.0i along a, −1.6 + 7.7i along b and −0.69 + 6.6i along c.", "The remaining notes are on the crystal's structure and ground state.", "Another structure of this formula, one built by analogy with a form of BaPt₂Ga₂, in space group P2_1/c, lies 27 meV per atom below the crystal."]}, "run_times": {"this_property": ["r²SCAN single point with independent-particle optics (10 atoms, 7×7×7 k-mesh, 163 bands, k·p interpolation between the k-points): 5.5 min on 4 vCPUs (Intel Xeon)."]}}